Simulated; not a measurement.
{"formula": "Rh8Zn5B4", "space_group": "Cmmm", "property": "Seebeck coefficient against doping and temperature", "of": {"carriers": "holes"}, "method": {"name": "Boltzmann equation at a constant relaxation time, on HSE06's bands with spin–orbit coupling, as our own script fitted them to its levels and r²SCAN's", "program": "The DFT code and BoltzTraP2 26.3.1", "known_error": "In our tests on five undoped semimetals at 300 K, it had the wrong sign in two, and missed the measured coefficients by 8 to 79 μV/K, while it gave another, Fe₂VAl, a false gap of about 1 eV. In later tests with the DFT code on ScAs and WSi₂, whose bands overlap by over 1 eV, it had the right signs, and missed their small coefficients by up to 7 μV/K. Our only test on a doped crystal whose bands overlap by over 0.1 eV in r²SCAN was Cu₃SbSe₄, which is really a semiconductor, and there it missed measured coefficients by up to 370 μV/K."}, "notes": ["Each mass is that of one parabolic band with as many holes and the same conductivity or Seebeck coefficient. Those are of the holes alone, and count the undoped crystal's own among them.", "The values without an axis are for grains of all orientations side by side.", "While one sign of carrier conducts, the coefficient depends on how the relaxation time changes with energy, and not on its length. The second set of values has scattering in proportion to the density of states, which in doped crystals missed measurements by more, nearly always falling short, and sometimes had the wrong sign. Among undoped semimetals it had the measured sign in CoSi, NbP, NbAs, TaAs and ScAs, but on r²SCAN's bands not in Fe₂VAl.", "Doping only moves the Fermi level in the static crystal's bands, which is crude at 10²¹ per cm³. Phonon drag and polarons are left out, and whether the crystal can be so doped or so heated isn't calculated."], "caution": "Some of these results are doubtful; see the notes after them.", "values": {"seebeck_coefficient_microvolt_per_K": null}, "structure": {"cell": {"a": 8.422, "b": 16.947, "c": 2.838}, "sites": [["Rh", "4e", 0.25, 0.25, 0], ["Rh", "4i", 0, 0.1219, 0], ["Rh", "8p", 0.1736, 0.4072, 0], ["Zn", "2c", 0.5, 0, 0.5], ["Zn", "4h", 0.1466, 0, 0.5], ["Zn", "4j", 0, 0.304, 0.5], ["B", "8q", 0.1879, 0.155, 0.5]], "relaxed_in": "r²SCAN", "starting_structure": "a calculated one from the Materials Project"}, "ground_state": {"method": "r²SCAN", "program": "dft", "energy_above_hull_meV_per_atom": 5, "magnetic_order": "none"}, "notes_on_the_results": {"notes": ["The interpolation misses further points by about 12 meV, which is more than our check allows. So the figures are only a guide, and aren't counted as this crystal's values.", "The bands are r²SCAN's, corrected by a fit to HSE06's own levels at 62 k-points. Near the edges the fit misses a point that is left out of it by about 18 meV, on average.", "The bands have an overlap of 2.61 eV, against an overlap of 1.83 eV in r²SCAN with spin–orbit coupling. A narrow gap or an overlap can change much with the method, and these results with it. HSE06 was made self-consistent on a thin k-mesh, which can widen a narrow gap by about 0.05 eV.", "Within 0.3 eV of their top, the valence bands have maxima at a point near k = (0.52, 0.02, 0.37) (4 valleys) and at the zone-boundary point k = (0, 0, 0.5) (one valley, 0.27 eV lower). Here k is in the reciprocal axes of the conventional cell. Valleys with a barrier of under 15 meV between them count as one.", "BoltzTraP2 interpolated the bands from 821 k-points that symmetry leaves distinct, and misses further points in and around the overlap by about 12 meV.", "If the real crystal has a gap, even HSE06 may leave it too narrow or closed, since the structure was relaxed without one, which can move the bonds that set it.", "The undoped crystal's own electrons and holes change the coefficient by 10 μV/K or more up to 10²¹ per cm³ at 300 K, up to 10²¹ at 600 K and up to 10²¹ at 900 K, and the second set's often at heavier doping and lower temperature too. Those values hang on the overlap, and on giving electrons and holes the same relaxation time.", "The undoped values hang on the overlap, and the coefficient above all on the assumption that electrons and holes have the same relaxation time.", "The highest power factor is sought among the dopings of 10¹⁷ to 10²¹ per cm³ that give the coefficient the carriers' own sign, and leave the Fermi level within 0.5 eV of the overlap. At 300, 600 and 900 K it is still rising at one of those limits. At 300, 600 and 900 K its coefficient is under 100 μV/K in size, so the carriers' own conduction of heat would leave a poor thermoelectric."]}, "run_times": {"this_property": ["r²SCAN+SOC single point with band energies, 17 runs (17 atoms, 264 k-points): from 23 s (bands at 8 k-points) to 59 s (bands at 69 k-points) on 16 vCPUs (AMD EPYC), summing to 13 min.", "Gaussian-process model of a hybrid's correction to the bands, 5 runs: 1 to 2 s each on 4 vCPUs (Intel Xeon), summing to 7 s.", "HSE06+SOC single point with band energies, 5 runs (17 atoms, 18 k-points, light settings): from 98 s (bands at 9 k-points) to 1.9 min (bands at 12 k-points) on 16 vCPUs (AMD EPYC), summing to 8.7 min.", "BoltzTraP2, band interpolation and Boltzmann transport (17 atoms, 27 bands, 821 irreducible k-points): 33 s on 4 vCPUs (Intel Xeon).", "BoltzTraP2, band interpolation and search for valleys (17 atoms, 27 bands, 821 irreducible k-points): 19 s on 4 vCPUs (Intel Xeon).", "Together these used 5.8 vCPU-hours."]}}